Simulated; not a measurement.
{"reaction": "[WO₂(C₂O₄)(OH)₂]²⁻ + C₂H₂O₄ ⇌ [WO₂(C₂HO₄)(C₂O₄)(OH)]²⁻ + H₂O", "what": "Exchange of hydroxide, oxide or water for C₂H₂O₄, to give W(VI) with 2 × oxalate, at a net charge of −2", "ligand": {"name": "oxalate", "as_a_neutral_molecule": "C₂H₂O₄", "SMILES_without_its_movable_protons,_and_with_its_donors_numbered": "[O-:1]C(=[O:2])C([O-:3])=[O:4]"}, "about": "An equilibrium in water at 25 °C and infinite dilution, of the sort that decides what wet etches, cleans and polishes dissolve and keep in solution. A complex here has one central atom, and is given in its lowest form found, with whatever number of bound waters that has. Ions and ligands are crossed to fill series, so many of these species would really precipitate, polymerise or react further, or form too slowly to be seen, and none of that is considered.", "series": ["Exchange of hydroxide, oxide or water for C₂H₂O₄, to give M(VI) with 2 × oxalate, at a net charge of −2", "Exchange of hydroxide, oxide or water for L, with a charge of 0, to give W(VI) with 2 × L, at a net charge of −2", "Exchange of hydroxide, oxide or water for C₂H₂O₄, to give W(VI) with n × oxalate, at a net charge of −2", "Exchange of hydroxide, oxide or water for C₂H₂O₄, to give W(VI) with 2 × oxalate, at a net charge of q"], "method": {"solvent": "There are two models of the water, both inside a continuum. The fuller one gives each solute 12 explicit outer waters, beyond any that are bound to its centre. The other has no outer waters. The continuum has no hydrogen bonds, and hydrates small or highly charged ions too weakly, so without outer waters a reaction that neutralises charge is often too favourable by many powers of ten.", "structures": "The learned potential OrbMol-v2, with a cheap continuum and corrections from DFT, searched the number of bound waters, the donors, the protons' places, the shape and the conformation. The lowest forms were then relaxed in B3LYP-D4 by PySCF, in C-PCM water with SMD's radii, with def2-SVP on H to F, def2-TZVP on heavier atoms (less the main groups' f functions), and diffuse functions on N, chalcogens and halogens. They were ranked by their free energy in ωB97M-V, the main method, less 8 kJ/mol for each bound water, which is our estimate of its gain from outer waters. The lowest was given outer waters, as were any close second and any likely form with one or two more bound waters, which may last only among outer ones. The lowest of those was then taken, by that method and the potential's vibrations, or by DFT's own where those were in doubt. It's used in every method. The model with no outer waters uses the form from which that cluster was begun, which needn't be its own lowest. Except under its clusters, a species is described below as it is with no outer waters.", "outer_waters": "The learned potential searched about 250 arrangements of the outer waters on that form, and B3LYP-D4 relaxed the whole of the likeliest cluster in which the solute keeps its protons and ligands. Its vibrations are from one-sided differences of DFT's forces, less the potential's estimate of their anharmonic error. A solute X has the chemical potential of X(H₂O)₁₂, less that of (H₂O)₁₂ at a twelfth of the liquid's concentration. One minimum so stands for the liquid's many arrangements. Bound waters may come off as it relaxes, which leaves more than 12 outer ones, and those further ones are subtracted at water's own chemical potential. The solute's conformation isn't searched again among the waters, so it may keep an inner hydrogen bond that they would really open. A free ligand, or an ion with only water's ligands, usually has the mean of two or three independent searches. Any CCSD(T) value with outer waters is ωB97M-V's, plus what CCSD(T) changes in the reaction without them, in which each proton is for this counted as H₃O⁺ less H₂O. There is none if a species has another form among the waters.", "free_energies": "All methods share the terms for nuclear motion: a rigid rotor with B3LYP-D4's unscaled harmonic vibrations, from differences of its forces, with Grimme's free-rotor entropy for modes under about 100 cm⁻¹. Small imaginary wavenumbers, which waters' nearly free turns often give, count as real. The terms include the spin's multiplicity and the symmetry number, which for a complex and its clusters is that of its donors on the nearest ideal polyhedron, halved if it's chiral and its ligand isn't. A linear complex has the whole molecule's, if that is larger. Other forms, conformers and orbital degeneracy aren't counted. Solutes are at 1 mol/L, and water is the pure liquid.", "stand_ins": "So it searched again, with a closed-shell element standing in for the centre, for the forms and outer waters of [WO₂(C₂O₄)(OH)₂]²⁻, and for the forms and outer waters of [WO₂(C₂HO₄)(C₂O₄)(OH)]²⁻. DFT relaxed both results with the real element, and the second was taken if it was clearly lower or a new form.", "energies": "Final energies are single points by PySCF, in the def2-TZVPD basis with density fitting, in SMD's continuum of water at 25 °C, with SMD18's radii for Br and I and at least 2 Å for each metal. Elements past Kr have def2's scalar-relativistic core potentials, and there is no other relativity, no spin–orbit coupling and no counterpoise correction. The second continuum is C-PCM, with 1.2 times the van der Waals radii (1.32 Å for H, and at least 2.4 Å for metals) and no surface tensions. The values in a vacuum are on the same structures. There most ions with two or more negative charges don't bind their last electrons, which only the basis holds in. CCSD(T) is a composite estimate of its basis limit in a vacuum, with ωB97M-V's solvation energy added: Hartree–Fock in quadruple zeta, MP2's correlation extrapolated from triple and quadruple zeta (both by PySCF), and Psi4's DLPNO-CCSD(T) less its local MP2 in triple zeta, with its normal cut-offs, but for a tight one on pairs and looser ones on triples. The bases are jun-cc-pV(n+d)Z for H, B to F and Al to Cl, cc-pwCVnZ for the d block, and aug-cc-pwCVnZ less its highest diffuse shell for the heavier p block, with core potentials from Cu on. The d block's outer cores and the heavier p block's d shells are correlated, and other cores are frozen. On 14 small reactions of ours, the local approximation was 0.014 eV (0.6% of their mean size) from canonical CCSD(T) on average, and at most 0.04 eV (3%), and bound every complex a little too weakly. The local approximation can err more for a metal's oxo ions than for other species. On seven such reactions it was within 0.04 eV of canonical CCSD(T) for four, and off by 1.0, 2.2 and 2.3 powers of ten for the rest, the last being for HMnO₄'s pKa with no outer waters, which it puts at −2.0 against the canonical −4.3 (about 50% off).", "water": "With outer waters, a water molecule's chemical potential is the step from (H₂O)₁₂ to (H₂O)₁₃, by the means of about 16 searches of each. Without them, it's that of one molecule in the continuum, at 55.34 mol/L.", "properties": "Charges, spins and Wiberg's bond orders are of ωB97M-V's orbitals in SMD, in intrinsic atomic orbitals that are built on the free atoms' Hartree–Fock orbitals. The frontier levels are that calculation's too, where the lowest empty one is often a diffuse state, and the dipole is about the centre of mass.", "tests": "Of 464 species that were searched again with twice the starts, 13 came out over 14 kJ/mol lower with outer waters, which is 2.5 powers of ten in a constant, and 13 as much higher. The largest fall was 25 kJ/mol. Of 925 searches of outer waters on ions that had several, 1 ended over 25 kJ/mol above their middle one, or the lower of two. Such a stray is left out, but wouldn't be noticed in a complex with a ligand, which nearly always has only one. In 189 reactions with no outer waters, ωB97M-V/def2-QZVPPD was 2.9 kJ/mol from the main method on average (4.2% of their free energies' mean size). In 189 reactions with no outer waters, ωB97M-V by Psi4 was 0.9 kJ/mol from the main method on average (1.3% of their free energies' mean size).", "runs": "The runs below include those on rival forms, whose warnings needn't apply to the forms that are used."}, "results": [{"model": "with 12 outer waters", "equation": "[WO₂(C₂O₄)(OH)₂]²⁻ + C₂H₂O₄ ⇌ [WO₂(C₂HO₄)(C₂O₄)(OH)]²⁻ + H₂O", "known_error": "We found too few measured constants of this sort to check it. As a rough guide, this is the check of our binding constants. Against 553 binding constants that were measured, or follow from measured constants, ωB97M-V's values with 12 outer waters were 2.5 powers of ten off on average (50% of their mean size), with a mean error of +1.8.", "scatter": "Independent searches of one solute's outer waters scatter by about 6 kJ/mol, which here is a standard deviation of about 1.5 in the value.", "log₁₀ K of exchange": {"ωB97M-V": 0.6, "PBE0-D3(BJ)": 0.3, "r²SCAN-D4": -1.2, "CCSD(T)": 1.5}, "agreement": "The 4 methods differ in sign, and span 2.7. They share the structures and the model of the water, whose errors aren't in that spread."}, {"model": "with no outer waters", "equation": "[WO₂(C₂O₄)(OH)₂]²⁻ + C₂H₂O₄ ⇌ [WO₂(C₂HO₄)(C₂O₄)(OH)]²⁻ + H₂O", "known_error": "We found too few measured constants of this sort to check it. As a rough guide, this is the check of our binding constants. Against 553 binding constants that were measured, or follow from measured constants, ωB97M-V's values with no outer waters were 9.3 powers of ten off on average (185% of their mean size), with a mean error of +9.3.", "log₁₀ K of exchange": {"ωB97M-V": 5.8, "PBE0-D3(BJ)": 6.3, "r²SCAN-D4": 6.3, "LC-ωPBE-D3(BJ)": 5.8, "CCSD(T)": 6.7}, "agreement": "The 5 methods agree in sign, and span 0.9, or 16% of ωB97M-V's value. They share the structures and the model of the water, whose errors aren't in that spread.", "in_another_continuum": {"ωB97M-V in C-PCM": 7.9}}], "free_energy's_parts_kJ_per_mol": {"ωB97M-V energy in a vacuum": -144.1, "ωB97M-V SMD solvation": 95.5, "B3LYP-D4 nuclear motion, with spin and symmetry": 15.5, "total with no outer waters": -33.1, "ωB97M-V change to the model with outer waters": 29.8, "total with 12 outer waters": -3.3}, "second_search": {"about": "The species were searched again, with twice the starts and other random numbers, and their outer waters once more. The record's other values are the first search's.", "equation": "[WO₂(C₂O₄)(OH)₂]²⁻ + C₂H₂O₄ ⇌ [WO₂(C₂O₄)₂]²⁻ + 2 H₂O", "ωB97M-V's log₁₀ K of exchange": {"with 12 outer waters": 1.2, "with no outer waters": 9.3}, "ωB97M-V_free_energy_above_the_first_search's_form_with_no_outer_waters_kJ_per_mol": {"[WO₂(C₂O₄)(OH)₂]²⁻": -0.2, "C₂H₂O₄": -0.1, "[WO₂(C₂HO₄)(C₂O₄)(OH)]²⁻": -20.5}}, "species": [{"species": "[WO₂(C₂O₄)(OH)₂]²⁻", "spin": "singlet", "coordination_number": 6, "shape": "distorted octahedral", "opposite_each_other": ["O and carboxyl O of C₂O₄", "O and carboxyl O of C₂O₄", "OH and OH"], "bonds_to_the_centre": [{"donor": "carboxyl O of C₂O₄", "B3LYP-D4_lengths_Å": [2.234, 2.236], "ωB97M-V_bond_orders": [0.29, 0.29]}, {"donor": "O", "B3LYP-D4_lengths_Å": [1.748, 1.748], "ωB97M-V_bond_orders": [1.6, 1.6]}, {"donor": "OH", "B3LYP-D4_lengths_Å": [1.967, 1.968], "ωB97M-V_bond_orders": [0.71, 0.71]}], "ωB97M-V_charges_e": {"W": 2.05, "C₂O₄": -1.55, "OH, on average": -0.48, "O, on average": -0.77}, "most_positive_proton": {"on": "O", "ωB97M-V_charge_e": 0.397, "B3LYP-D4_bond_length_Å": 0.969}, "ωB97M-V_levels_eV": {"highest filled": -9.812, "lowest empty": 0.776}, "ωB97M-V_dipole_D": 5.27, "ωB97M-V_SMD_solvation_energy_kJ_per_mol": -789.6, "CCSD_T1_diagnostic": 0.0214, "B3LYP-D4_zero_point_energy_kJ_per_mol": 154.1, "symmetry_number": 2, "searched": {"relaxations by the learned potential": 1320, "constitutions ranked by DFT": 123, "forms that DFT began to relax": 26}, "other_forms": [{"form": "[WO₃(C₂O₄)]²⁻", "spin": "singlet", "shape": "trigonal bipyramidal", "donors": {"carboxyl O of C₂O₄": 2, "O": 3}, "free_energy_above_it_with_no_outer_waters_kJ_per_mol": {"ωB97M-V": 14.8, "PBE0-D3(BJ)": 6.1, "r²SCAN-D4": 13.1, "LC-ωPBE-D3(BJ)": 14.1}}], "its_clusters_with_outer_waters": [{"hydrogen_bonds_given_to_the_outer_waters": 2, "hydrogen_bonds_taken_from_them": 8, "ωB97M-V_charge_on_them_e": -0.35, "B3LYP-D4_bonds_to_the_centre_Å": {"carboxyl O of C₂O₄": [2.223, 2.234], "O": [1.741, 1.762], "OH": [1.947, 1.966]}, "ωB97M-V_chemical_potential_less_that_with_no_outer_waters_kJ_per_mol": -17.7}]}, {"species": "C₂H₂O₄", "spin": "singlet", "the_ligands'_movable_protons_are_on": {"carboxyl O": 2}, "most_positive_proton": {"on": "O", "ωB97M-V_charge_e": 0.444, "B3LYP-D4_bond_length_Å": 0.978}, "ωB97M-V_most_negative_donor's_charge_e": -0.55, "ωB97M-V_levels_eV": {"highest filled": -10.83, "lowest empty": 0.26}, "ωB97M-V_dipole_D": 4.28, "ωB97M-V_SMD_solvation_energy_kJ_per_mol": -45.9, "CCSD_T1_diagnostic": 0.0162, "B3LYP-D4_zero_point_energy_kJ_per_mol": 126.8, "symmetry_number": 1, "searched": {"relaxations by the learned potential": 176, "constitutions ranked by DFT": 1, "forms that DFT began to relax": 4}, "its_clusters_with_outer_waters": [{"hydrogen_bonds_given_to_the_outer_waters": 2, "hydrogen_bonds_taken_from_them": 3, "ωB97M-V_charge_on_them_e": 0.19, "ωB97M-V_chemical_potential_less_that_with_no_outer_waters_kJ_per_mol": -1.9}, {"hydrogen_bonds_given_to_the_outer_waters": 2, "hydrogen_bonds_taken_from_them": 2, "ωB97M-V_charge_on_them_e": 0.16, "ωB97M-V_chemical_potential_less_that_with_no_outer_waters_kJ_per_mol": -6.9}, {"hydrogen_bonds_given_to_the_outer_waters": 2, "hydrogen_bonds_taken_from_them": 4, "ωB97M-V_charge_on_them_e": 0.23, "ωB97M-V_chemical_potential_less_that_with_no_outer_waters_kJ_per_mol": -8.8}]}, {"species": "[WO₂(C₂HO₄)(C₂O₄)(OH)]²⁻", "spin": "singlet", "coordination_number": 6, "shape": "distorted octahedral", "opposite_each_other": ["O and carboxyl O of C₂HO₄", "O and carboxyl O of C₂O₄", "OH and carboxyl O of C₂O₄"], "bonds_to_the_centre": [{"donor": "carboxyl O of C₂O₄", "B3LYP-D4_lengths_Å": [2.08, 2.184], "ωB97M-V_bond_orders": [0.47, 0.33]}, {"donor": "carboxyl O of C₂HO₄", "B3LYP-D4_lengths_Å": [2.299], "ωB97M-V_bond_orders": [0.24]}, {"donor": "O", "B3LYP-D4_lengths_Å": [1.736, 1.746], "ωB97M-V_bond_orders": [1.68, 1.6]}, {"donor": "OH", "B3LYP-D4_lengths_Å": [1.905], "ωB97M-V_bond_orders": [0.86]}], "ωB97M-V_charges_e": {"W": 2.04, "C₂O₄": -1.39, "C₂HO₄": -0.74, "O, on average": -0.73, "OH": -0.44}, "the_ligands'_movable_protons_are_on": {"carboxyl O": 1}, "most_positive_proton": {"on": "O", "ωB97M-V_charge_e": 0.433, "B3LYP-D4_bond_length_Å": 0.982}, "ωB97M-V_levels_eV": {"highest filled": -10.092, "lowest empty": 0.516}, "ωB97M-V_dipole_D": 9.85, "ωB97M-V_SMD_solvation_energy_kJ_per_mol": -709.2, "CCSD_T1_diagnostic": 0.0206, "B3LYP-D4_zero_point_energy_kJ_per_mol": 220.7, "symmetry_number": 0.5, "searched": {"relaxations by the learned potential": 616, "constitutions ranked by DFT": 64, "forms that DFT began to relax": 18}, "other_forms": [{"form": "[WO₂(C₂O₄)₂]²⁻", "spin": "singlet", "shape": "octahedral", "donors": {"carboxyl O of C₂O₄": 4, "O": 2}, "free_energy_above_it_with_no_outer_waters_kJ_per_mol": {"ωB97M-V": -20.7, "PBE0-D3(BJ)": -19.8, "r²SCAN-D4": -16.0, "LC-ωPBE-D3(BJ)": -22.9}}], "B3LYP-D4_harmonic_wavenumbers_cm⁻¹": "21 24 47 65 82 97 126 150 168 182 211 241 247 279 282 291 310 346 348 465 484 494 546 582 592 612 651 692 716 786 849 851 865 878 909 954 1030 1193 1284 1303 1397 1456 1660 1707 1736 1806 3303 3586", "B3LYP-D4_atoms_Å": "W 0.000 0.000 0.000; O -3.003 -2.835 -0.910; C -2.051 -2.065 -0.843; O -1.782 -1.258 0.120; C -1.011 -1.975 -1.998; O -0.069 -1.112 -1.757; O -1.101 -2.650 -3.010; O 1.862 -4.394 3.075; C 1.574 -3.971 1.853; O 1.705 -4.668 0.873; C 1.057 -2.505 1.808; O 0.792 -2.054 0.663; O 0.954 -1.923 2.906; O -0.893 1.381 -0.556; O 1.668 0.414 -0.305; O -0.210 0.272 1.873; H 1.676 -3.664 3.705; H 0.213 -0.414 2.452", "forms_compared_with_outer_waters": {"about": "Each is from its own search, and as DFT left it. Their free energies are by ωB97M-V and the learned potential's vibrations, and are unsure by about 10 kJ/mol. ", "forms": [{"form": "[WO₂(C₂HO₄)(C₂O₄)(OH)]²⁻", "spin": "singlet", "shape": "octahedral", "donors": {"carboxyl O of C₂O₄": 2, "carboxyl O of C₂HO₄": 1, "O": 2, "OH": 1}, "the_ligands'_movable_protons_are_on": {"carboxyl O": 1}, "free_energy_kJ_per_mol": 0}, {"form": "[WO₂(C₂O₄)₂]²⁻", "spin": "singlet", "shape": "octahedral", "donors": {"carboxyl O of C₂O₄": 4, "O": 2}, "free_energy_kJ_per_mol": 11}]}, "its_clusters_with_outer_waters": [{"hydrogen_bonds_given_to_the_outer_waters": 0, "hydrogen_bonds_taken_from_them": 10, "ωB97M-V_charge_on_them_e": -0.39, "B3LYP-D4_bonds_to_the_centre_Å": {"carboxyl O of C₂O₄": [2.059, 2.166], "carboxyl O of C₂HO₄": [2.282], "O": [1.734, 1.754], "OH": [1.916]}, "ωB97M-V_chemical_potential_less_that_with_no_outer_waters_kJ_per_mol": -2.7}], "the_first_cluster's_B3LYP-D4_atoms_Å": "W 0.000 0.000 0.000; O -3.705 -1.474 -1.320; C -2.572 -1.027 -1.156; O -2.102 -0.517 -0.080; C -1.528 -1.053 -2.305; O -0.395 -0.520 -1.953; O -1.760 -1.545 -3.396; O -0.547 -5.384 1.664; C -0.383 -4.576 0.631; O -0.340 -4.983 -0.509; C -0.262 -3.079 1.019; O -0.079 -2.279 0.070; O -0.378 -2.810 2.234; O -0.268 1.708 -0.132; O 1.723 -0.187 -0.266; O -0.187 -0.168 1.899; H -0.563 -4.845 2.484; H -0.252 -1.109 2.223; O -4.444 1.429 1.160; H -3.826 1.099 1.863; H -5.028 2.052 1.616; O 2.881 -3.781 0.837; H 2.777 -3.449 -0.084; H 2.983 -2.962 1.370; O -2.921 2.644 -0.830; H -3.470 2.222 -0.129; H -2.012 2.359 -0.619; O -4.861 -2.419 0.998; H -4.487 -2.040 0.166; H -5.166 -3.308 0.762; O 2.445 -6.314 1.776; H 2.575 -5.396 1.437; H 1.484 -6.398 1.870; O -3.118 -2.242 3.135; H -2.230 -2.522 2.846; H -3.697 -2.370 2.348; O 2.652 -2.525 -1.658; H 2.325 -1.696 -1.254; H 1.878 -2.891 -2.146; O -6.776 -0.895 2.340; H -7.423 -1.537 2.667; H -6.122 -1.436 1.843; O -2.711 0.493 3.061; H -2.922 -0.468 3.152; H -1.824 0.478 2.648; O 3.271 -1.217 1.882; H 2.813 -0.838 1.104; H 2.851 -0.754 2.640; O 0.478 -3.738 -2.923; H 0.082 -4.086 -2.097; H -0.177 -3.113 -3.274; O 1.863 0.378 3.728; H 1.562 -0.015 4.561; H 1.088 0.317 3.129"}], "run_times": ["a search by a learned potential (OrbMol-v2, with a cheap continuum), with single points by B3LYP-D4 in C-PCM water in PySCF, 2 runs (8 to 19 atoms): 84 to 227 s each on 16 vCPUs (AMD EPYC).", "relaxation of the likeliest forms by B3LYP-D4 in C-PCM water, in PySCF, 10 runs (13 to 18 atoms): 94 to 1,562 s each on 8 vCPUs (AMD EPYC, Intel Xeon).", "a search by a learned potential (OrbMol-v2, with a cheap continuum), with single points and forces by B3LYP-D4 in C-PCM water in PySCF, 5 runs (19 to 24 atoms): 296 to 1,090 s each on 16 vCPUs (AMD EPYC, Intel Xeon).", "a search by a learned potential (OrbMol-v2, with a cheap continuum and a closed-shell stand-in for the centre), with single points by B3LYP-D4 in C-PCM water in PySCF (19 atoms): 214 s on 16 vCPUs (AMD EPYC).", "a search by a learned potential (OrbMol-v2, with a cheap continuum and a closed-shell stand-in for the centre), with single points and forces by B3LYP-D4 in C-PCM water in PySCF, 5 runs (19 to 24 atoms): 336 to 1,314 s each on 16 vCPUs (AMD EPYC, Intel Xeon).", "a search by a learned potential (OrbMol-v2, with a cheap continuum), with single points by B3LYP-D4 in C-PCM water in PySCF, 2 runs (3 to 8 atoms): 18 to 63 s each on 8 vCPUs (AMD EPYC).", "relaxation of the likeliest forms by B3LYP-D4 in C-PCM water, in PySCF, 3 runs (3 to 8 atoms): 17 to 96 s each on 4 vCPUs (AMD EPYC, Intel Xeon).", "vibrations by B3LYP-D4 in C-PCM water, in PySCF, 3 runs (3 to 8 atoms): 5 to 92 s each on 4 vCPUs (AMD EPYC, Intel Xeon).", "def2-TZVPD single points in PySCF, in four functionals in SMD water, and in ωB97M-V also in C-PCM and a vacuum, 25 runs (3 to 15 atoms): 11 to 988 s each on 4 vCPUs (AMD EPYC, Intel Xeon).", "vibrations by B3LYP-D4 in C-PCM water, in PySCF, 8 runs (10 to 18 atoms): 103 to 571 s each on 16 vCPUs (AMD EPYC, Intel Xeon).", "a search for forms with more bound waters by a learned potential (OrbMol-v2, with a cheap continuum), with single points by B3LYP-D4 in C-PCM water in PySCF, 4 runs (16 to 21 atoms): 50 to 114 s each on 8 vCPUs (AMD EPYC, Intel Xeon).", "a search of outer waters by a learned potential (OrbMol-v2, with a cheap continuum), 10 runs (44 to 54 atoms): 429 to 1,355 s each on 32 vCPUs (AMD EPYC, Intel Xeon).", "relaxation with outer waters by B3LYP-D4 in C-PCM water, in PySCF, 12 runs (44 to 51 atoms): 292 to 2,286 s each on 16 vCPUs (AMD EPYC, Intel Xeon).", "a search of outer waters by a learned potential (OrbMol-v2, with a cheap continuum), with a closed-shell stand-in for the centre, 6 runs (49 to 54 atoms): 625 to 1,682 s each on 32 vCPUs (AMD EPYC, Intel Xeon).", "vibrations with outer waters by B3LYP-D4 in C-PCM water, in PySCF, 14 runs (44 to 54 atoms): 1,124 to 2,536 s each on 32 vCPUs (AMD EPYC, Intel Xeon).", "def2-TZVPD single points in PySCF, in three functionals in SMD water, 6 runs (49 to 54 atoms): 683 to 1,361 s each on 32 vCPUs (AMD EPYC, Intel Xeon).", "def2-TZVPD single points in PySCF, in three functionals in SMD water, 4 runs (44 atoms): 506 to 722 s each on 16 vCPUs (AMD EPYC, Intel Xeon).", "relaxation of the likeliest forms by B3LYP-D4 in C-PCM water, in PySCF (21 atoms): 581 s on 16 vCPUs (AMD EPYC).", "def2-TZVPD single points in PySCF, in four functionals in SMD water, and in ωB97M-V also in C-PCM and a vacuum, 4 runs (18 atoms): 533 to 637 s each on 8 vCPUs (AMD EPYC).", "relaxation with outer waters by B3LYP-D4 in C-PCM water, in PySCF, 4 runs (54 atoms): 1,012 to 1,858 s each on 32 vCPUs (AMD EPYC, Intel Xeon)."]}